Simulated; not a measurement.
{"formula": "MgNiW2O8", "space_group": "P1", "property": "Bader charges", "method": {"name": "r²SCAN+U (U = 2.4 eV on Ni and 3 eV on W), with Bader's analysis of the density", "program": "our DFT code", "known_error": "In our tests on over 100 crystals, our DFT code's and VASP's mean charges of an element differed by 0.01 e in the median, and by about 0.3 e at most, in perchlorates, where our DFT code's match a calculation with all the electrons."}, "notes": ["Sites are numbered by element in the order of the structure's list, and are given only where an element's atoms differ by 0.05 e or more.", "A Bader charge is not an oxidation state: in a salt it's usually smaller, and in an alloy it also counts how the atoms share the space.", "Our own script averages the atoms' charges, and gives any maximum of the density on a bond between two like atoms of a non-metal or metalloid to those atoms.", "The values leave out spin–orbit coupling.", "The remaining notes are on the crystal's structure and ground state.", "In our tests on oxides of divalent Mn or Ni, the gap in r²SCAN with a U was mostly too narrow, by up to 1.8 eV.", "r²SCAN+U can choose the wrong magnetic order, or give one to a crystal that really has none."], "caution": "The crystal's structure or ground state is in some doubt; see the notes after the results.", "values": {"mean_charges_e": {"Mg": 1.77, "Ni": 1.43, "W": 3.15, "O": -1.19}, "charges_of_unlike_sites_e": {"O1": -1.21, "O2": -1.2, "O3": -1.11, "O4": -1.21, "O5": -1.24, "O6": -1.2, "O7": -1.02, "O8": -1.31}, "mean_basin_volumes_Å3": {"Mg": 4.7, "Ni": 9.0, "W": 9.0, "O": 13.0}}, "structure": {"cell": {"a": 4.919, "b": 5.709, "c": 5.769, "alpha": 69.64, "beta": 88.72, "gamma": 64.58}, "sites": [["Mg", "1a", 0, 0, 0], ["Ni", "1a", 0.5245, 0.9607, 0.6961], ["W", "1a", 0.2961, 0.426, 0.0394], ["W", "1a", 0.7614, 0.482, 0.3871], ["O", "1a", 0.1976, 0.2509, 0.3762], ["O", "1a", 0.2597, 0.2039, 0.8978], ["O", "1a", 0.2964, 0.7228, 0.7941], ["O", "1a", 0.3588, 0.6677, 0.2501], ["O", "1a", 0.7044, 0.2381, 0.1619], ["O", "1a", 0.7483, 0.2008, 0.653], ["O", "1a", 0.7751, 0.7057, 0.5234], ["O", "1a", 0.8587, 0.6876, 0.0411]], "relaxed_in": "r²SCAN+U (U = 2.4 eV on Ni and 3 eV on W)", "starting_structure": "a calculated one from the Materials Project"}, "ground_state": {"method": "r²SCAN+U", "program": "our DFT code", "energy_above_hull_meV_per_atom": 52, "magnetic_order": "antiferromagnetic"}, "notes_on_the_results": {"notes": ["The remaining notes are on the crystal's structure and ground state.", "Learned potentials relaxed some other structures of this formula and put them higher, and DFT didn't calculate them, so one may still be lower."]}, "run_times": {"this_property": ["Our DFT code, r²SCAN+U single point with Bader charges (24 atoms, 168 k-points, spin-polarised): 2.5 min on 16 vCPUs (AMD EPYC)."]}}